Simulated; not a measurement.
{"formula": "Rb3Os2Br9", "space_group": "P6_3/mmc", "property": "electric field gradients and quadrupole couplings", "method": {"name": "r²SCAN+rVV10", "program": "dft", "known_error": "These runs use's own PAW data, which differ from the ground state's."}, "notes": ["The gradients are for atoms at rest. Vzz is the tensor's principal value of largest size. A coupling is the size of eQVzz/h, for the isotope's tabulated quadrupole moment Q (Stone, IAEA, INDC(NDS)-0833, 2021). A site's number counts its element's sites in the structure's order.", "Spin–orbit coupling is left out, which can move the gradients at and beside Os. In our tests it moved some heavy elements' by next to nothing, and Bi's in Bi₂Se₃ by over half.", "We haven't compared a gradient at Os with measurement, so the known error doesn't cover it."], "caution": "The crystal's structure or ground state is in some doubt; see the notes after the results.", "values": {"sites": {"Rb1": {"Vzz_1e21_V_per_m2": -1.8, "asymmetry": 0.0, "isotope": "87Rb", "quadrupole_coupling_size_MHz": 5.82, "highest_NQR_line_MHz": 2.91}, "Rb2": {"Vzz_1e21_V_per_m2": 1.77, "asymmetry": 0.0, "isotope": "87Rb", "quadrupole_coupling_size_MHz": 5.71, "highest_NQR_line_MHz": 2.85}, "Os": {"Vzz_1e21_V_per_m2": 28.2, "asymmetry": 0.0, "Vzz_axis": "along c (towards a neighbouring Os)", "isotope": "189Os", "quadrupole_coupling_size_MHz": 586, "highest_NQR_line_MHz": 293}, "Br1": {"Vzz_1e21_V_per_m2": -35.5, "asymmetry": 0.6, "isotope": "79Br", "quadrupole_coupling_size_MHz": 265, "highest_NQR_line_MHz": 140}, "Br2": {"Vzz_1e21_V_per_m2": 39.0, "asymmetry": 0.12, "isotope": "79Br", "quadrupole_coupling_size_MHz": 291, "highest_NQR_line_MHz": 146}}}, "structure": {"cell": {"a": 7.366, "c": 17.78}, "sites": [["Rb", "2b", 0, 0, 0.25], ["Rb", "4f", "1/3", "2/3", 0.0692], ["Os", "4f", "1/3", "2/3", 0.6747], ["Br", "6h", 0.498, -0.004, 0.25], ["Br", "12k", 0.1741, 0.3482, 0.5926]], "relaxed_in": "r²SCAN+rVV10", "starting_structure": "a calculated one from the Materials Project"}, "ground_state": {"method": "r²SCAN+rVV10", "program": "dft", "energy_above_hull_meV_per_atom": 60, "magnetic_order": "none"}, "notes_on_the_results": {"notes": ["By Löwdin's projections in the DFT code, Os's d orbitals hold 6.83 electrons, and dxy + dx²−y² − (dxz + dyz)/2 − dz² is +0.53, with z along the axis of Vzz. These counts move charge from anions to cations, so they compare only between sites with like neighbours, and to about 0.03 electron. A positive imbalance makes Vzz more positive, but uneven p orbitals, which aren't counted, often outweigh it.", "The remaining notes are on the crystal's structure and ground state.", "At its size, the gap in r²SCAN+rVV10 is typically 20 to 40% too narrow, by our tests, and can be under half the real one."]}, "run_times": {"this_property": ["r²SCAN+rVV10 single point with electric field gradients (28 atoms, 75 k-points): 91 s on 4 vCPUs (Intel Xeon).", "r²SCAN+rVV10 single point (28 atoms, 75 k-points): 19 s on 16 vCPUs (AMD EPYC).", "Together these used 11 vCPU-minutes."]}}